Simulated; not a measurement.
{"material": "amorphous P₀.₇Sn₀.₃O₂.₃₅ on InP", "family": "amorphous insulators on silicon, germanium and other cubic channels", "design": {"channel": "InP", "host": "P", "guest": "Sn", "share": 0.3, "nitrogen": 0}, "what": "one periodic stack of amorphous P₀.₇Sn₀.₃O₂.₃₅ and InP(001), with two interfaces", "formula": "In48Sn14O120P72", "method": "A stack is periodic, with two abrupt interfaces on InP(001), and has no native oxide, interlayer, hydrogen or fixed charge. Both of the channel's faces end in In. The insulator has just enough extra anions to take the electrons of the faces' cut bonds. The insulator was melted and quenched between the faces by the learned potential PET-MAD, with every mass set to 25 u, under restraints that keep the channel whole, its back bonds free of anions, the anions apart and the film unpolarised. Then r²SCAN relaxed it for up to about eight steps at one k-point, with the channel's inner planes held, and lined up the two sides by the potentials at their atoms. The insulator's edges are medians over 6 cells of the glass alone, which PET-MAD quenched and r²SCAN relaxed. They are from PBE0 with 1/ε∞ of exact exchange, in one snapshot of PET-MAD's zero-point and 300 K vibrations. The channel's edges are HSE06's at r²SCAN's lattice, with the valence edge raised as spin–orbit coupling raises r²SCAN's. The code is our DFT code, but for the channel's lattice and spin–orbit shift and the glass's ε∞, which are VASP's.", "check_against_measurements": {"summary": "This method failed its check, against internal photoemission from one group on 12 channels and photoemission from seven groups on silicon. Between channels, a change in the insulator's conduction edge over the channel's valence edge was 0.68 eV off (root mean square), where 0.5 was allowed and predicting no change gives 0.70. A change of insulator was 0.69 eV off for electrons, against 0.64, and 0.87 for holes, against 0.92. Without silica, both were about twice as far off as predicting no change. Against internal photoemission, the conduction edges of insulators other than silica lay 0.5 eV too low on silicon, on average, and 0.5 eV too high on germanium. Barriers for holes were 0.7 eV too high on average, and Al₂O₃'s and HfO₂'s on silicon 0.9 to 2.3 eV too high. Nine of the alloy channels weren't compared, SiGe among them. The channel's gap, which the barrier for electrons subtracts, is unchecked, as are the density, the permittivity and the bonds.", "properties": {}}, "caveats": ["The potential feels no long-range field, and it sets where the ions near the interface end up, and so the interface's dipole. Melting eight pairs again in r²SCAN moved their mean barriers by up to 0.7 eV, and the standard errors leave that out.", "A stack has a gap if r²SCAN gives it over 0.3 eV at its one k-point. The others are averaged in, and the mean is unsound if they are the majority.", "By our own rule, a cell is partly crystallised if its cations' strongest Bragg peak is over half a perfect crystal's. Glassy ones have 0.15 to 0.4 of it, and some lie between.", "The hybrid's gaps of these glasses can miss those of real films by about 2 eV either way. Silica's is 9.9 eV against a measured 8.9 (Afanas'ev and Stesmans, 2000)."], "this_stack": {"electron_barrier_ev": null, "hole_barrier_ev": null, "r2scan_gap_at_one_k_point_ev": 0.023}, "mean_of_all_stacks": {"electron_barrier_ev": null, "hole_barrier_ev": null, "percent_with_a_gap": 20.0}, "partly_crystallised": false, "strongest_bragg_peak_of_the_cations": 0.152, "mean_atom_of_the_channel_faces": {"bonds_to_insulator_anions": 3.062, "bonds_to_insulator_cations": 0.062, "bonds_along_the_face": 0.0, "share_with_under_four_bonds": 0.0}, "largest_force_left_ev_angstrom": 0.667, "quench_ps": 14.1, "structure_from_learned_potential": {"lattice_angstrom": [[11.81, 0.0, 0.0], [0.0, 11.81, 0.0], [0.0, 0.0, 34.312]], "sites_fractional": [["In", 0.9931, 0.001, 0.42], ["In", 0.251, 0.2604, 0.4281], ["In", 0.9413, 0.497, 0.4447], ["In", 0.2462, 0.7879, 0.4341], ["In", 0.4834, 0.9903, 0.44], ["In", 0.7361, 0.2966, 0.438], ["In", 0.4804, 0.4968, 0.4288], ["In", 0.7612, 0.783, 0.4331], ["P", 0.119, 0.394, 0.3921], ["P", 0.3747, 0.1236, 0.3878], ["P", 0.1268, 0.8763, 0.3804], ["P", 0.3648, 0.6361, 0.3901], ["P", 0.6184, 0.3868, 0.3847], ["P", 0.8763, 0.1361, 0.3806], ["P", 0.6178, 0.8824, 0.3873], ["P", 0.8718, 0.6336, 0.3903], ["In", 0.0118, 0.2627, 0.3461], ["In", 0.255, 0.0058, 0.343], ["In", 0.9981, 0.7448, 0.3441], ["In", 0.2495, 0.5015, 0.3466], ["In", 0.4991, 0.2481, 0.3452], ["In", 0.7483, 0.0013, 0.345], ["In", 0.5008, 0.749, 0.3464], ["In", 0.754, 0.5066, 0.3452], ["P", 0.125, 0.125, 0.3012], ["P", 0.375, 0.375, 0.3012], ["P", 0.125, 0.625, 0.3012], ["P", 0.375, 0.875, 0.3012], ["P", 0.625, 0.125, 0.3012], ["P", 0.875, 0.375, 0.3012], ["P", 0.625, 0.625, 0.3012], ["P", 0.875, 0.875, 0.3012], ["In", 0.0, 0.0, 0.2581], ["In", 0.25, 0.25, 0.2581], ["In", 0.0, 0.5, 0.2581], ["In", 0.25, 0.75, 0.2581], ["In", 0.5, 0.0, 0.2581], ["In", 0.75, 0.25, 0.2581], ["In", 0.5, 0.5, 0.2581], ["In", 0.75, 0.75, 0.2581], ["P", 0.125, 0.375, 0.2151], ["P", 0.375, 0.125, 0.2151], ["P", 0.125, 0.875, 0.2151], ["P", 0.375, 0.625, 0.2151], ["P", 0.625, 0.375, 0.2151], ["P", 0.875, 0.125, 0.2151], ["P", 0.625, 0.875, 0.2151], ["P", 0.875, 0.625, 0.2151], ["In", 0.0, 0.25, 0.1721], ["In", 0.25, 0.0, 0.1721], ["In", 0.0, 0.75, 0.1721], ["In", 0.25, 0.5, 0.1721], ["In", 0.5, 0.25, 0.1721], ["In", 0.75, 0.0, 0.1721], ["In", 0.5, 0.75, 0.1721], ["In", 0.75, 0.5, 0.1721], ["P", 0.125, 0.125, 0.1291], ["P", 0.375, 0.375, 0.1291], ["P", 0.125, 0.625, 0.1291], ["P", 0.375, 0.875, 0.1291], ["P", 0.625, 0.125, 0.1291], ["P", 0.875, 0.375, 0.1291], ["P", 0.625, 0.625, 0.1291], ["P", 0.875, 0.875, 0.1291], ["In", 0.0069, 0.9939, 0.0868], ["In", 0.252, 0.2487, 0.0834], ["In", 0.9983, 0.5012, 0.0862], ["In", 0.2497, 0.7501, 0.0822], ["In", 0.4967, 0.0034, 0.0861], ["In", 0.755, 0.2489, 0.0851], ["In", 0.5009, 0.4967, 0.0833], ["In", 0.7545, 0.7442, 0.0852], ["P", 0.1368, 0.3938, 0.0452], ["P", 0.392, 0.1345, 0.0397], ["P", 0.1395, 0.8939, 0.0416], ["P", 0.3788, 0.6201, 0.0382], ["P", 0.6392, 0.38, 0.0409], ["P", 0.9032, 0.1388, 0.0466], ["P", 0.6341, 0.8845, 0.0479], ["P", 0.8826, 0.6258, 0.041], ["In", 0.0348, 0.2757, 0.9955], ["In", 0.3142, 0.0283, 0.9809], ["In", 0.0075, 0.7736, 0.0017], ["In", 0.2309, 0.5353, 0.9863], ["In", 0.5366, 0.252, 0.9921], ["In", 0.7712, 0.0168, 0.0083], ["In", 0.5144, 0.7616, 0.0037], ["In", 0.781, 0.4862, 0.9927], ["O", 0.6294, 0.9604, 0.477], ["O", 0.3404, 0.9435, 0.6545], ["O", 0.1848, 0.5979, 0.5421], ["O", 0.0296, 0.1961, 0.9412], ["O", 0.2057, 0.9221, 0.9488], ["Sn", 0.8792, 0.185, 0.8245], ["O", 0.1725, 0.3982, 0.8292], ["O", 0.0861, 0.6168, 0.7134], ["O", 0.01, 0.1529, 0.6603], ["O", 0.8739, 0.5216, 0.9393], ["O", 0.3219, 0.8479, 0.7919], ["O", 0.9454, 0.3878, 0.628], ["O", 0.7092, 0.8838, 0.6377], ["O", 0.7875, 0.099, 0.8619], ["P", 0.2826, 0.2974, 0.7268], ["O", 0.7385, 0.3341, 0.6213], ["O", 0.5292, 0.8296, 0.7957], ["O", 0.5497, 0.5285, 0.4837], ["O", 0.9802, 0.404, 0.7113], ["Sn", 0.755, 0.4351, 0.7943], ["O", 0.734, 0.3348, 0.7442], ["P", 0.8204, 0.9127, 0.6135], ["O", 0.3488, 0.2036, 0.746], ["O", 0.9425, 0.9174, 0.5245], ["P", 0.9836, 0.5878, 0.9383], ["P", 0.4351, 0.9049, 0.8158], ["O", 0.7006, 0.3843, 0.5514], ["O", 0.1911, 0.6587, 0.4697], ["O", 0.302, 0.9777, 0.7344], ["Sn", 0.7833, 0.8052, 0.9395], ["Sn", 0.1764, 0.4585, 0.8851], ["Sn", 0.4584, 0.0684, 0.7431], ["O", 0.6374, 0.3015, 0.8047], ["Sn", 0.9082, 0.5531, 0.7134], ["O", 0.4048, 0.3478, 0.4545], ["O", 0.8564, 0.3196, 0.9814], ["O", 0.6706, 0.2757, 0.9492], ["O", 0.3698, 0.8402, 0.9805], ["O", 0.0287, 0.5439, 0.4938], ["O", 0.4087, 0.3147, 0.9573], ["O", 0.8516, 0.2739, 0.9104], ["Sn", 0.893, 0.0707, 0.5444], ["O", 0.8204, 0.2186, 0.5669], ["O", 0.0569, 0.7466, 0.5191], ["O", 0.824, 0.9566, 0.4481], ["P", 0.2415, 0.897, 0.7609], ["Sn", 0.0482, 0.3108, 0.6719], ["O", 0.2906, 0.1457, 0.6514], ["P", 0.6672, 0.5816, 0.4866], ["O", 0.5601, 0.9305, 0.7328], ["O", 0.5856, 0.1791, 0.7448], ["O", 0.7815, 0.9871, 0.5792], ["P", 0.3023, 0.2796, 0.6443], ["O", 0.8179, 0.1189, 0.9586], ["P", 0.6037, 0.8315, 0.7574], ["O", 0.8966, 0.8174, 0.6053], ["O", 0.4598, 0.075, 0.6133], ["O", 0.4072, 0.7594, 0.685], ["O", 0.972, 0.9396, 0.7386], ["O", 0.8568, 0.877, 0.9846], ["O", 0.7695, 0.1481, 0.7797], ["O", 0.4401, 0.2934, 0.5246], ["O", 0.197, 0.0477, 0.5086], ["P", 0.7214, 0.9935, 0.8742], ["O", 0.2257, 0.6203, 0.7702], ["O", 0.1417, 0.9537, 0.784], ["O", 0.6282, 0.6962, 0.6568], ["O", 0.6749, 0.6872, 0.979], ["O", 0.5054, 0.8461, 0.6266], ["O", 0.6373, 0.0515, 0.9068], ["P", 0.6822, 0.5101, 0.569], ["O", 0.5052, 0.6545, 0.9384], ["O", 0.8802, 0.0006, 0.6434], ["O", 0.0019, 0.0852, 0.5901], ["P", 0.4799, 0.2684, 0.482], ["P", 0.3887, 0.8166, 0.6463], ["O", 0.9954, 0.0991, 0.7913], ["O", 0.4531, 0.5074, 0.7999], ["O", 0.605, 0.0745, 0.9805], ["O", 0.5898, 0.7163, 0.7393], ["P", 0.6316, 0.6216, 0.9413], ["O", 0.6509, 0.5401, 0.8235], ["P", 0.9869, 0.2538, 0.9046], ["Sn", 0.5182, 0.615, 0.6956], ["O", 0.3979, 0.0368, 0.5381], ["O", 0.1893, 0.798, 0.7361], ["O", 0.8017, 0.5175, 0.5935], ["Sn", 0.8832, 0.7942, 0.7577], ["P", 0.7928, 0.2416, 0.9508], ["P", 0.2672, 0.8092, 0.9527], ["O", 0.0525, 0.8817, 0.4631], ["O", 0.7279, 0.8502, 0.7689], ["O", 0.782, 0.0986, 0.501], ["O", 0.0309, 0.7105, 0.7758], ["O", 0.8065, 0.919, 0.8979], ["O", 0.617, 0.884, 0.9503], ["P", 0.5256, 0.5459, 0.8363], ["O", 0.0556, 0.5839, 0.9014], ["P", 0.2878, 0.2869, 0.9434], ["Sn", 0.433, 0.1862, 0.5685], ["O", 0.0938, 0.9615, 0.6403], ["P", 0.1237, 0.1484, 0.4904], ["O", 0.311, 0.7669, 0.9136], ["O", 0.8684, 0.7144, 0.7079], ["P", 0.6787, 0.2364, 0.7682], ["O", 0.1844, 0.3253, 0.6362], ["Sn", 0.2841, 0.4905, 0.8029], ["P", 0.3971, 0.0615, 0.6508], ["P", 0.0058, 0.9758, 0.7801], ["O", 0.9982, 0.1828, 0.8677], ["P", 0.9782, 0.8279, 0.4949], ["O", 0.2272, 0.9322, 0.5673], ["O", 0.4161, 0.8916, 0.857], ["O", 0.6031, 0.3013, 0.4791], ["O", 0.3462, 0.3266, 0.6847], ["O", 0.2713, 0.3171, 0.9001], ["O", 0.8753, 0.3502, 0.821], ["P", 0.7142, 0.2775, 0.5786], ["O", 0.4915, 0.4802, 0.873], ["P", 0.2698, 0.0366, 0.5476], ["O", 0.255, 0.1643, 0.9501], ["Sn", 0.3888, 0.6256, 0.8941], ["O", 0.6923, 0.1217, 0.4358], ["Sn", 0.1299, 0.8033, 0.5974], ["O", 0.3063, 0.7623, 0.6197], ["O", 0.4942, 0.6692, 0.8479], ["O", 0.7998, 0.4971, 0.6669], ["O", 0.1072, 0.1137, 0.4474], ["O", 0.6523, 0.748, 0.5839], ["P", 0.1224, 0.6272, 0.5063], ["O", 0.6592, 0.7037, 0.4739], ["O", 0.2002, 0.3587, 0.9675], ["O", 0.6571, 0.9351, 0.8441], ["O", 0.9459, 0.7184, 0.9439], ["O", 0.2585, 0.1499, 0.5704], ["O", 0.3618, 0.8863, 0.458], ["O", 0.4523, 0.148, 0.4711], ["O", 0.3878, 0.303, 0.6131], ["O", 0.7574, 0.5116, 0.4662], ["O", 0.5811, 0.5173, 0.5928], ["O", 0.2882, 0.4071, 0.749], ["O", 0.4424, 0.0258, 0.799], ["P", 0.8262, 0.4359, 0.6295], ["O", 0.0137, 0.1572, 0.5131], ["O", 0.6491, 0.4978, 0.9487], ["O", 0.4706, 0.0893, 0.6851], ["P", 0.0042, 0.0482, 0.6331], ["O", 0.4478, 0.0197, 0.9374], ["O", 0.1647, 0.2604, 0.7142], ["P", 0.627, 0.781, 0.6238], ["O", 0.1956, 0.2544, 0.488], ["O", 0.8849, 0.7553, 0.478], ["P", 0.1292, 0.6777, 0.7492], ["O", 0.1908, 0.7219, 0.9733], ["O", 0.7038, 0.6799, 0.9091], ["O", 0.9381, 0.8943, 0.8059], ["O", 0.6063, 0.2117, 0.5802], ["O", 0.2834, 0.5326, 0.9276], ["P", 0.5722, 0.0057, 0.9433], ["O", 0.7023, 0.584, 0.5326], ["O", 0.0343, 0.3713, 0.8997], ["O", 0.0515, 0.5553, 0.9752], ["O", 0.9, 0.3313, 0.4429], ["O", 0.8317, 0.5585, 0.765], ["P", 0.7299, 0.0343, 0.4663], ["O", 0.2702, 0.581, 0.8538]]}, "structure_after_r2scan": {"lattice_angstrom": [[11.81, 0.0, 0.0], [0.0, 11.81, 0.0], [0.0, 0.0, 34.312]], "sites_fractional": [["In", 0.0076, 0.9857, 0.4189], ["In", 0.2606, 0.2502, 0.4302], ["In", 0.9818, 0.4834, 0.4373], ["In", 0.2501, 0.7821, 0.4354], ["In", 0.4748, 0.991, 0.4362], ["In", 0.733, 0.3357, 0.4432], ["In", 0.4735, 0.496, 0.4292], ["In", 0.7657, 0.7663, 0.4346], ["P", 0.1315, 0.384, 0.392], ["P", 0.3747, 0.1218, 0.3857], ["P", 0.1357, 0.867, 0.3794], ["P", 0.3623, 0.6348, 0.3902], ["P", 0.6142, 0.3897, 0.3854], ["P", 0.8649, 0.114, 0.3859], ["P", 0.6171, 0.8694, 0.3899], ["P", 0.8786, 0.6274, 0.3912], ["In", 0.0008, 0.2611, 0.3496], ["In", 0.2539, 0.0038, 0.3414], ["In", 0.9963, 0.7436, 0.3436], ["In", 0.2508, 0.5021, 0.3453], ["In", 0.5004, 0.249, 0.3445], ["In", 0.7378, 0.9873, 0.3439], ["In", 0.4986, 0.7457, 0.3459], ["In", 0.7533, 0.507, 0.3453], ["P", 0.125, 0.125, 0.3012], ["P", 0.375, 0.375, 0.3012], ["P", 0.125, 0.625, 0.3012], ["P", 0.375, 0.875, 0.3012], ["P", 0.625, 0.125, 0.3012], ["P", 0.875, 0.375, 0.3012], ["P", 0.625, 0.625, 0.3012], ["P", 0.875, 0.875, 0.3012], ["In", 0.0, 0.0, 0.2581], ["In", 0.25, 0.25, 0.2581], ["In", 0.0, 0.5, 0.2581], ["In", 0.25, 0.75, 0.2581], ["In", 0.5, 0.0, 0.2581], ["In", 0.75, 0.25, 0.2581], ["In", 0.5, 0.5, 0.2581], ["In", 0.75, 0.75, 0.2581], ["P", 0.125, 0.375, 0.2151], ["P", 0.375, 0.125, 0.2151], ["P", 0.125, 0.875, 0.2151], ["P", 0.375, 0.625, 0.2151], ["P", 0.625, 0.375, 0.2151], ["P", 0.875, 0.125, 0.2151], ["P", 0.625, 0.875, 0.2151], ["P", 0.875, 0.625, 0.2151], ["In", 0.0, 0.25, 0.1721], ["In", 0.25, 0.0, 0.1721], ["In", 0.0, 0.75, 0.1721], ["In", 0.25, 0.5, 0.1721], ["In", 0.5, 0.25, 0.1721], ["In", 0.75, 0.0, 0.1721], ["In", 0.5, 0.75, 0.1721], ["In", 0.75, 0.5, 0.1721], ["P", 0.125, 0.125, 0.1291], ["P", 0.375, 0.375, 0.1291], ["P", 0.125, 0.625, 0.1291], ["P", 0.375, 0.875, 0.1291], ["P", 0.625, 0.125, 0.1291], ["P", 0.875, 0.375, 0.1291], ["P", 0.625, 0.625, 0.1291], ["P", 0.875, 0.875, 0.1291], ["In", 0.0063, 0.9952, 0.088], ["In", 0.2511, 0.2483, 0.0839], ["In", 0.9964, 0.5027, 0.0867], ["In", 0.2554, 0.7442, 0.0829], ["In", 0.495, 0.0035, 0.0862], ["In", 0.7549, 0.2473, 0.0852], ["In", 0.5024, 0.4939, 0.0841], ["In", 0.7548, 0.7422, 0.0855], ["P", 0.1253, 0.3841, 0.0456], ["P", 0.3784, 0.1244, 0.039], ["P", 0.1306, 0.8824, 0.0441], ["P", 0.3725, 0.6067, 0.0389], ["P", 0.6292, 0.3681, 0.0407], ["P", 0.8976, 0.1306, 0.0459], ["P", 0.626, 0.8759, 0.0484], ["P", 0.8746, 0.6168, 0.0405], ["In", 0.0233, 0.2599, 0.9954], ["In", 0.3007, 0.0104, 0.9805], ["In", 0.9979, 0.7642, 0.002], ["In", 0.2127, 0.5098, 0.9887], ["In", 0.5239, 0.2381, 0.9915], ["In", 0.7622, 0.003, 0.0094], ["In", 0.5051, 0.7496, 0.005], ["In", 0.7674, 0.4717, 0.9926], ["O", 0.6333, 0.0222, 0.4652], ["O", 0.3217, 0.9288, 0.6533], ["O", 0.1893, 0.5813, 0.5382], ["O", 0.0157, 0.1727, 0.9413], ["O", 0.1819, 0.898, 0.9538], ["Sn", 0.8607, 0.1618, 0.8255], ["O", 0.149, 0.3827, 0.8307], ["O", 0.0576, 0.5872, 0.7162], ["O", 0.9884, 0.1379, 0.6627], ["O", 0.8528, 0.5062, 0.9382], ["O", 0.2913, 0.8171, 0.7925], ["O", 0.9355, 0.3796, 0.6299], ["O", 0.6782, 0.8917, 0.6293], ["O", 0.7734, 0.0713, 0.8626], ["P", 0.2622, 0.2757, 0.7298], ["O", 0.7307, 0.3203, 0.6217], ["O", 0.4991, 0.7984, 0.7961], ["O", 0.5394, 0.5229, 0.4855], ["O", 0.9474, 0.3761, 0.7135], ["Sn", 0.7307, 0.4083, 0.7979], ["O", 0.6982, 0.3113, 0.748], ["P", 0.7973, 0.9105, 0.6085], ["O", 0.3205, 0.1765, 0.7487], ["O", 0.9591, 0.9162, 0.5271], ["P", 0.9658, 0.5673, 0.9379], ["P", 0.404, 0.8717, 0.8168], ["O", 0.6827, 0.3751, 0.553], ["O", 0.1815, 0.6489, 0.4663], ["O", 0.2766, 0.9484, 0.7348], ["Sn", 0.7703, 0.7841, 0.9411], ["Sn", 0.1566, 0.4409, 0.8867], ["Sn", 0.4304, 0.0423, 0.7461], ["O", 0.6199, 0.2704, 0.8112], ["Sn", 0.8822, 0.5284, 0.7169], ["O", 0.4061, 0.3454, 0.4565], ["O", 0.8441, 0.3042, 0.9811], ["O", 0.6574, 0.2599, 0.9494], ["O", 0.351, 0.8226, 0.9844], ["O", 0.0219, 0.5385, 0.4924], ["O", 0.3974, 0.2908, 0.9543], ["O", 0.8372, 0.252, 0.9105], ["Sn", 0.895, 0.0694, 0.5428], ["O", 0.808, 0.2113, 0.5645], ["O", 0.0605, 0.7363, 0.5199], ["O", 0.8277, 0.945, 0.4462], ["P", 0.214, 0.8685, 0.7609], ["Sn", 0.0302, 0.2952, 0.6743], ["O", 0.2722, 0.13, 0.6521], ["P", 0.657, 0.5748, 0.4887], ["O", 0.534, 0.9064, 0.7349], ["O", 0.5562, 0.1513, 0.7519], ["O", 0.7728, 0.9827, 0.5721], ["P", 0.2858, 0.2644, 0.647], ["O", 0.803, 0.1023, 0.9597], ["P", 0.5763, 0.8052, 0.7584], ["O", 0.8687, 0.8097, 0.6044], ["O", 0.4481, 0.0667, 0.6165], ["O", 0.394, 0.7437, 0.6815], ["O", 0.9428, 0.9164, 0.7392], ["O", 0.8462, 0.8624, 0.9848], ["O", 0.7492, 0.1242, 0.781], ["O", 0.4418, 0.2847, 0.5265], ["O", 0.1976, 0.0419, 0.5084], ["P", 0.7019, 0.9694, 0.875], ["O", 0.1978, 0.5958, 0.7726], ["O", 0.1149, 0.927, 0.7834], ["O", 0.6174, 0.7035, 0.6545], ["O", 0.662, 0.6685, 0.9801], ["O", 0.4777, 0.8295, 0.6204], ["O", 0.6248, 0.0304, 0.9086], ["P", 0.6712, 0.5011, 0.571], ["O", 0.4886, 0.6386, 0.9401], ["O", 0.8536, 0.9979, 0.6394], ["O", 0.9911, 0.0822, 0.5914], ["P", 0.4747, 0.2591, 0.4833], ["P", 0.3667, 0.8018, 0.6438], ["O", 0.9748, 0.0765, 0.7914], ["O", 0.4334, 0.484, 0.803], ["O", 0.5895, 0.0595, 0.9815], ["O", 0.5644, 0.6924, 0.7384], ["P", 0.615, 0.6038, 0.9424], ["O", 0.6298, 0.5118, 0.8276], ["P", 0.9721, 0.2318, 0.9051], ["Sn", 0.5113, 0.6031, 0.6889], ["O", 0.3942, 0.0287, 0.5406], ["O", 0.161, 0.7695, 0.7363], ["O", 0.7923, 0.5053, 0.5943], ["Sn", 0.8562, 0.772, 0.7599], ["P", 0.7791, 0.2249, 0.9513], ["P", 0.248, 0.7873, 0.9575], ["O", 0.0543, 0.8693, 0.4638], ["O", 0.6993, 0.8232, 0.7715], ["O", 0.8085, 0.1061, 0.4936], ["O", 0.0038, 0.6872, 0.7777], ["O", 0.7862, 0.8905, 0.8971], ["O", 0.6061, 0.8658, 0.9536], ["P", 0.5044, 0.5204, 0.8401], ["O", 0.0357, 0.5652, 0.9004], ["P", 0.2758, 0.2623, 0.9413], ["Sn", 0.4252, 0.1792, 0.571], ["O", 0.0659, 0.9463, 0.6412], ["P", 0.125, 0.145, 0.4914], ["O", 0.29, 0.7447, 0.9184], ["O", 0.8414, 0.6894, 0.711], ["P", 0.653, 0.2098, 0.7729], ["O", 0.1684, 0.3121, 0.6394], ["Sn", 0.2647, 0.4711, 0.8056], ["P", 0.3792, 0.0469, 0.6523], ["P", 0.9799, 0.9531, 0.7803], ["O", 0.9833, 0.1637, 0.8676], ["P", 0.9821, 0.8217, 0.4971], ["O", 0.2186, 0.9285, 0.5686], ["O", 0.3855, 0.8536, 0.8578], ["O", 0.6019, 0.2746, 0.4791], ["O", 0.3285, 0.3045, 0.6883], ["O", 0.2541, 0.3008, 0.8993], ["O", 0.8572, 0.3266, 0.8217], ["P", 0.7034, 0.267, 0.5791], ["O", 0.4668, 0.4557, 0.8764], ["P", 0.2653, 0.0304, 0.5483], ["O", 0.2478, 0.1373, 0.9446], ["Sn", 0.3691, 0.6066, 0.8972], ["O", 0.7687, 0.1378, 0.4224], ["Sn", 0.1106, 0.8028, 0.5959], ["O", 0.2771, 0.7486, 0.6198], ["O", 0.4779, 0.6445, 0.8516], ["O", 0.7815, 0.483, 0.6676], ["O", 0.102, 0.1097, 0.449], ["O", 0.6327, 0.7407, 0.5798], ["P", 0.1211, 0.6157, 0.5046], ["O", 0.6549, 0.6967, 0.4755], ["O", 0.1913, 0.3261, 0.969], ["O", 0.6305, 0.9162, 0.8455], ["O", 0.9326, 0.6985, 0.9449], ["O", 0.2522, 0.1448, 0.5704], ["O", 0.3655, 0.8818, 0.4596], ["O", 0.4309, 0.144, 0.4712], ["O", 0.374, 0.2908, 0.6169], ["O", 0.7475, 0.5042, 0.4687], ["O", 0.5731, 0.5117, 0.5962], ["O", 0.2722, 0.3837, 0.7525], ["O", 0.4104, 0.9937, 0.8013], ["P", 0.815, 0.424, 0.6305], ["O", 0.0211, 0.1591, 0.517], ["O", 0.6292, 0.48, 0.95], ["O", 0.4467, 0.0683, 0.6884], ["P", 0.9821, 0.0385, 0.6335], ["O", 0.4348, 0.9927, 0.9386], ["O", 0.1427, 0.2448, 0.7168], ["P", 0.6059, 0.7785, 0.6191], ["O", 0.1977, 0.2501, 0.4885], ["O", 0.8794, 0.7574, 0.4835], ["P", 0.1013, 0.6514, 0.7514], ["O", 0.1738, 0.6987, 0.9789], ["O", 0.6864, 0.662, 0.9102], ["O", 0.9121, 0.8737, 0.8069], ["O", 0.5971, 0.1989, 0.5827], ["O", 0.2632, 0.5122, 0.93], ["P", 0.5595, 0.9863, 0.9453], ["O", 0.6913, 0.5743, 0.5346], ["O", 0.018, 0.3506, 0.9019], ["O", 0.0341, 0.5248, 0.9732], ["O", 0.8993, 0.3329, 0.436], ["O", 0.8044, 0.5315, 0.7678], ["P", 0.7556, 0.0455, 0.459], ["O", 0.252, 0.5638, 0.856]]}, "definitions": "The barrier for holes is the channel's valence edge less the insulator's, and that for electrons is the insulator's conduction edge less the channel's. By our own rule, the glass's valence edge passes over one filled level for every 20 anions, which in oxides usually puts it 0.2 to 0.7 eV under the highest, and with nitrogen can put it further. Its conduction edge passes over up to as many empty levels that are spread over fewer than ten atoms.", "notes_on_the_results": {"why_null": "Most of this design's stacks have no gap, so charge can cross their interfaces and pin the line-up. The mean barriers are left null, as are those of each stack with no gap."}, "run_times": ["r²SCAN and HSE06 on the channel's crystal in our DFT code (8 atoms): 28 s on 16 vCPUs (AMD EPYC).", "melt, quench and vibrations of the glass with PET-MAD, 6 runs (114 atoms): 1,634 to 2,052 s each on 4 vCPUs (AMD EPYC, Intel Xeon).", "r²SCAN relaxation of the glass in our DFT code, 6 runs (114 atoms): 377 to 1,208 s each on 16 vCPUs (AMD EPYC, Intel Xeon).", "levels of the glass in our DFT code, once with HSE06 and twice with dielectric-dependent PBE0, 6 runs (114 atoms): 309 to 858 s each on 16 vCPUs (AMD EPYC, Intel Xeon).", "melt and quench of the insulator on the channel with PET-MAD, 10 runs (254 atoms): 630 to 1,626 s each on 16 vCPUs (AMD EPYC, Intel Xeon).", "r²SCAN relaxation of the stack in our DFT code, 10 runs (254 atoms): 309 to 1,168 s each on 16 vCPUs (AMD EPYC, Intel Xeon)."]}